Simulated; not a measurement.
{"formula": "Rb4CdV5O15Cl", "space_group": "P4", "property": "infrared spectrum", "method": {"name": "r²SCAN, from the harmonic vibrations at Γ and the Born charges", "program": "dft", "known_error": "In our tests of r²SCAN on 200 measured infrared and Raman lines of 41 crystals, half of the frequencies were within 1.6% and nine in ten within 7%, soft ones worst, but no intensity was compared with a measurement."}, "notes": ["By symmetry, the optical modes are 16B, seen in Raman spectra alone; and 19A + 20E, seen in both Raman and infrared spectra.", "Only a few kinds of bond are examined in naming a mode's motion, so it may also stretch others.", "The lines are at their harmonic, transverse frequencies. Stability away from Γ wasn't calculated. Intensities are areas, averaged over directions and for a mole of the formula as it's written. A relative one has the largest as 100, and is null where symmetry forbids the line. Brackets give the direction of the field that is absorbed. Only the main shares of the kinetic energy are given.", "The remaining notes are on the crystal's structure and ground state.", "In our tests on thirteen oxides of pentavalent V, the gap in r²SCAN was from 13% narrower than the measured one to 30% wider, and more often wider."], "structure": {"cell": {"a": 9.14, "c": 5.579}, "sites": [["Rb", "4d", 0.164, 0.325, 0], ["Cd", "1a", 0, 0, 0.5659], ["V", "1b", 0.5, 0.5, 0.5464], ["V", "4d", 0.1426, 0.6175, 0.5212], ["O", "1b", 0.5, 0.5, 0.2626], ["O", "2c", 0, 0.5, 0.6338], ["O", "4d", 0.1135, 0.7865, 0.624], ["O", "4d", 0.1415, 0.6155, 0.2285], ["O", "4d", 0.3097, 0.5529, 0.6354], ["Cl", "1a", 0, 0, 0.1016]], "relaxed_in": "r²SCAN", "starting_structure": "a measured one from the Crystallography Open Database"}, "values": {"infrared_active_lines": 39, "strongest_line_cm-1": 685, "its_intensity_km_per_mol": 8499, "total_intensity_km_per_mol": 23352, "highest_polar_longitudinal_frequency_cm-1": 1052, "lines": [{"frequency_cm-1": 44, "symmetry": "E (⊥ c)", "relative_intensity": 1, "raman_active": true, "kinetic_energy": "Rb 59%, O 24%"}, {"frequency_cm-1": 48, "symmetry": "B", "relative_intensity": null, "raman_active": true, "kinetic_energy": "Rb 97%"}, {"frequency_cm-1": 55, "symmetry": "A (∥ c)", "relative_intensity": 0, "raman_active": true, "kinetic_energy": "Rb 37%, Cd 36%"}, {"frequency_cm-1": 59, "symmetry": "A (∥ c)", "relative_intensity": 0, "raman_active": true, "kinetic_energy": "Rb 63%, Cd 19%"}, {"frequency_cm-1": 61, "symmetry": "E (⊥ c)", "relative_intensity": 0, "raman_active": true, "kinetic_energy": "Rb 65%, O 22%"}, {"frequency_cm-1": 75, "symmetry": "A (∥ c)", "relative_intensity": 0, "raman_active": true, "kinetic_energy": "Rb 34%, O 32%, Cd 18%"}, {"frequency_cm-1": 76, "symmetry": "E (⊥ c)", "relative_intensity": 0, "raman_active": true, "kinetic_energy": "Rb 40%, O 37%, V 20%"}, {"frequency_cm-1": 77, "symmetry": "B", "relative_intensity": null, "raman_active": true, "kinetic_energy": "Rb 97%"}, {"frequency_cm-1": 79, "symmetry": "A (∥ c)", "relative_intensity": 0, "raman_active": true, "kinetic_energy": "Rb 75%"}, {"frequency_cm-1": 85, "symmetry": "B", "relative_intensity": null, "raman_active": true, "kinetic_energy": "O 41%, V 40%, Rb 19%"}, {"frequency_cm-1": 86, "symmetry": "E (⊥ c)", "relative_intensity": 0, "raman_active": true, "kinetic_energy": "Rb 51%, O 20%, Cd 17%"}, {"frequency_cm-1": 96, "symmetry": "B", "relative_intensity": null, "raman_active": true, "kinetic_energy": "Rb 50%, O 36%"}, {"frequency_cm-1": 97, "symmetry": "E (⊥ c)", "relative_intensity": 0, "raman_active": true, "kinetic_energy": "O 56%, V 21%, Rb 17%"}, {"frequency_cm-1": 98, "symmetry": "A (∥ c)", "relative_intensity": 1, "raman_active": true, "kinetic_energy": "O 55%, Rb 28%"}, {"frequency_cm-1": 108, "symmetry": "B", "relative_intensity": null, "raman_active": true, "kinetic_energy": "O 49%, Rb 33%, V 17%"}, {"frequency_cm-1": 113, "symmetry": "E (⊥ c)", "relative_intensity": 3, "raman_active": true, "kinetic_energy": "Cl 55%, O 21%"}, {"frequency_cm-1": 132, "symmetry": "E (⊥ c)", "relative_intensity": 0, "raman_active": true, "kinetic_energy": "O 48%, Cl 17%"}, {"frequency_cm-1": 135, "symmetry": "A (∥ c)", "relative_intensity": 0, "raman_active": true, "kinetic_energy": "O 68%, V 16%, Rb 15%"}, {"frequency_cm-1": 136, "symmetry": "E (⊥ c)", "relative_intensity": 1, "raman_active": true, "kinetic_energy": "O 41%, Cd 23%"}, {"frequency_cm-1": 154, "symmetry": "B", "relative_intensity": null, "raman_active": true, "kinetic_energy": "O 84%"}, {"frequency_cm-1": 154, "symmetry": "A (∥ c)", "relative_intensity": 0, "raman_active": true, "kinetic_energy": "O 76%"}, {"frequency_cm-1": 191, "symmetry": "E (⊥ c)", "relative_intensity": 4, "raman_active": true, "kinetic_energy": "O 60%, V 27%"}, {"frequency_cm-1": 196, "symmetry": "A (∥ c)", "relative_intensity": 0, "raman_active": true, "kinetic_energy": "Cl 45%, O 36%"}, {"frequency_cm-1": 202, "symmetry": "A (∥ c)", "relative_intensity": 0, "raman_active": true, "kinetic_energy": "O 54%, V 30%"}, {"frequency_cm-1": 214, "symmetry": "A (∥ c)", "relative_intensity": 0, "raman_active": true, "kinetic_energy": "O 57%, V 23%, Cl 20%"}, {"frequency_cm-1": 230, "symmetry": "E (⊥ c)", "relative_intensity": 4, "raman_active": true, "kinetic_energy": "O 87%"}, {"frequency_cm-1": 237, "symmetry": "B", "relative_intensity": null, "raman_active": true, "kinetic_energy": "O 91%"}, {"frequency_cm-1": 251, "symmetry": "B", "relative_intensity": null, "raman_active": true, "kinetic_energy": "O 66%, V 34%"}, {"frequency_cm-1": 261, "symmetry": "E (⊥ c)", "relative_intensity": 4, "raman_active": true, "kinetic_energy": "O 81%"}, {"frequency_cm-1": 318, "symmetry": "B", "relative_intensity": null, "raman_active": true, "kinetic_energy": "O 94%"}, {"frequency_cm-1": 320, "symmetry": "A (∥ c)", "relative_intensity": 0, "raman_active": true, "kinetic_energy": "O 65%, V 35%"}, {"frequency_cm-1": 322, "symmetry": "E (⊥ c)", "relative_intensity": 15, "raman_active": true, "kinetic_energy": "O 73%, V 27%"}, {"frequency_cm-1": 348, "symmetry": "E (⊥ c)", "relative_intensity": 4, "raman_active": true, "kinetic_energy": "O 84%, V 15%"}, {"frequency_cm-1": 356, "symmetry": "B", "relative_intensity": null, "raman_active": true, "kinetic_energy": "O 92%"}, {"frequency_cm-1": 357, "symmetry": "E (⊥ c)", "relative_intensity": 0, "raman_active": true, "kinetic_energy": "O 86%"}, {"frequency_cm-1": 358, "symmetry": "A (∥ c)", "relative_intensity": 0, "raman_active": true, "kinetic_energy": "O 78%, V 22%"}, {"frequency_cm-1": 365, "symmetry": "A (∥ c)", "relative_intensity": 0, "raman_active": true, "kinetic_energy": "O 90%"}, {"frequency_cm-1": 371, "symmetry": "E (⊥ c)", "relative_intensity": 11, "raman_active": true, "kinetic_energy": "O 75%, V 24%"}, {"frequency_cm-1": 398, "symmetry": "B", "relative_intensity": null, "raman_active": true, "kinetic_energy": "O 90%"}, {"frequency_cm-1": 414, "symmetry": "B", "relative_intensity": null, "raman_active": true, "kinetic_energy": "O 85%"}, {"frequency_cm-1": 452, "symmetry": "E (⊥ c)", "relative_intensity": 32, "raman_active": true, "kinetic_energy": "O 55%, V 45%", "motion": "stretches V–O"}, {"frequency_cm-1": 478, "symmetry": "A (∥ c)", "relative_intensity": 2, "raman_active": true, "kinetic_energy": "O 70%, V 30%"}, {"frequency_cm-1": 531, "symmetry": "A (∥ c)", "relative_intensity": 0, "raman_active": true, "kinetic_energy": "V 55%, O 45%"}, {"frequency_cm-1": 537, "symmetry": "B", "relative_intensity": null, "raman_active": true, "kinetic_energy": "V 51%, O 49%"}, {"frequency_cm-1": 685, "symmetry": "E (⊥ c)", "relative_intensity": 100, "raman_active": true, "kinetic_energy": "O 71%, V 29%", "motion": "stretches V–O"}, {"frequency_cm-1": 710, "symmetry": "B", "relative_intensity": null, "raman_active": true, "kinetic_energy": "O 67%, V 33%", "motion": "stretches V–O"}, {"frequency_cm-1": 836, "symmetry": "E (⊥ c)", "relative_intensity": 46, "raman_active": true, "kinetic_energy": "O 75%, V 24%", "motion": "stretches V–O"}, {"frequency_cm-1": 905, "symmetry": "B", "relative_intensity": null, "raman_active": true, "kinetic_energy": "O 73%, V 27%", "motion": "stretches V–O"}, {"frequency_cm-1": 912, "symmetry": "E (⊥ c)", "relative_intensity": 14, "raman_active": true, "kinetic_energy": "O 76%, V 24%", "motion": "stretches V–O"}, {"frequency_cm-1": 921, "symmetry": "A (∥ c)", "relative_intensity": 2, "raman_active": true, "kinetic_energy": "O 83%, V 17%", "motion": "stretches V–O"}, {"frequency_cm-1": 953, "symmetry": "E (⊥ c)", "relative_intensity": 0, "raman_active": true, "kinetic_energy": "O 83%, V 17%", "motion": "stretches V–O"}, {"frequency_cm-1": 961, "symmetry": "B", "relative_intensity": null, "raman_active": true, "kinetic_energy": "O 79%, V 21%", "motion": "stretches V–O"}, {"frequency_cm-1": 962, "symmetry": "A (∥ c)", "relative_intensity": 13, "raman_active": true, "kinetic_energy": "O 71%, V 29%", "motion": "stretches V–O"}, {"frequency_cm-1": 966, "symmetry": "A (∥ c)", "relative_intensity": 6, "raman_active": true, "kinetic_energy": "O 81%, V 19%", "motion": "stretches V–O"}, {"frequency_cm-1": 1038, "symmetry": "A (∥ c)", "relative_intensity": 5, "raman_active": true, "kinetic_energy": "O 76%, V 24%", "motion": "stretches V–O"}]}, "ground_state": {"method": "r²SCAN", "program": "dft", "energy_above_hull_meV_per_atom": 0, "magnetic_order": "none"}, "notes_on_the_results": {"notes": ["The Born charges, as means over directions and each element's atoms, are 1.27 for Rb, 2.92 for Cd, 4.18 for V, −1.84 for O and −1.21 for Cl. A line's dipole needn't follow from the mean Born charges, since their principal values run from 2.11 to 7.57 for V, from −5.72 to −0.59 for O and from −1.64 to −0.99 for Cl."]}, "run_times": {"this_property": ["r²SCAN DFPT Γ-point phonons, permittivity and Born charges with their ground state (26 atoms, 45 k-points, further k-points of its own for the field's response): 2.8 min on 16 vCPUs (Intel Xeon)."]}}